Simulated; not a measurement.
{"material": "amorphous Si₆₅N₂₄H₁₁ at 2.355 g/cm³", "family": "covalent amorphous films", "design": {"base": "Si", "second": "N", "second_percent": 24, "third": "H", "third_percent": 11, "fourth": null, "fourth_percent": 0, "packing": 94}, "nominal_atomic_percent": {"H": 11.0, "N": 24.0, "Si": 65.0}, "method": "One cell of this glass, which learned potentials quenched from the melt and DFT then relaxed. One cell's values scatter about the glass's. Springs hindered gas molecules from forming while it was hot, and where there is Si they also hinder any O from bonding to C or H. The density is an input. So fast a quench leaves far more dangling bonds than a real film has, and the composition may really crystallise or unmix. VASP then calculated the cells in r²SCAN+rVV10 at one k-point, without spin. A cell counts as relaxed if no force is over 0.15 eV/Å. A learned potential proposes how the ions follow a strain or a field, and directions in which it slides are pinned. That can leave one cell's modulus a fifth too high. The moduli are Voigt's averages, an upper bound. Neighbours are counted within 0.4 Å of the sum of their covalent radii but not across four-membered rings, and their means are over the atoms other than hydrogen. The mean bond length averages each kind of bond's median, and leaves out bonds to hydrogen. The formation energy is from the elements' crystals and molecules, whose runs had their own cutoff and k-meshes, with no correction. The electrons' responses are plain r²SCAN's. The spectrum is of independent electrons on a finer mesh, with the empty bands raised by HSE06's shift. The index is at 633 nm, from ε∞ in a finite field, with that spectrum's dispersion. A defect's absorption can pull a cell's index below √ε∞.", "check_against_measurements": {"summary": "Against measurements on deposited films, at their measured densities, this method's mean error, and its root-mean-square error in a change, were: Young's modulus 15% high and 31% (9 cases, and 4 with no value); index 31% high and 76% (10 cases, and 7 with no value); dielectric constant κ 4% low and 23% (13 cases, and 1 with no value). Over amorphous materials of all sorts, they were 1% high and 2% for 50 bond lengths, and 1% high and 13% for 53 coordination numbers. The index did no better than predicting no change. No formation energy or thermal conductivity was compared.", "properties": {"Young's modulus": {"bar": "missed, with an error in a change of 31%, against a bar of 22% and 143% for predicting no change", "least_change_taken_as_resolved": "37%"}, "dielectric constant κ": {"bar": "missed, with an error in a change of 23%, against a bar of 15% and 40% for predicting no change", "least_change_taken_as_resolved": "27%"}, "mean bond length": {"bar": "missed, with an error in a change of 2.7% among films, against a bar of 2% and 22% for predicting no change", "least_change_taken_as_resolved": "4%"}, "mean coordination number": {"bar": "missed, with an error in a change of 13% (15% among films), against a bar of 10% and 69% for predicting no change", "least_change_taken_as_resolved": "17%"}}, "failed": {"refractive index": "an error in a change of 76%, against a bar of 3.5% and 18% for predicting no change"}}, "atoms_in_the_cell": {"H": 12, "N": 26, "Si": 71}, "density_g_per_cm3": 2.355, "youngs_modulus_gpa": 118.586, "mean_coordination": 3.67, "mean_bond_length_angstrom": 2.095, "formation_energy_ev_per_atom": -0.271, "pressure_gpa": -2.671, "bulk_modulus_gpa": 73.085, "shear_modulus_gpa": 48.223, "hse06_gap_between_levels_at_gamma_ev": 0.572, "failures": ["It gave no response to a field. Its ε∞ was very uneven or far too large, as a level in the gap can make it, and is left out."], "structure_from_the_learned_potential": {"cubic_cell_side_angstrom": 11.867, "positions_angstrom": {"H": [[4.528, 4.093, 11.865], [4.94, 6.2, 8.739], [9.496, 5.593, 10.317], [4.407, 8.891, 7.209], [11.852, 0.549, 5.877], [6.524, 6.695, 5.533], [8.233, 7.027, 11.556], [3.593, 2.279, 11.326], [9.343, 8.836, 3.184], [1.425, 0.933, 10.84], [2.682, 8.562, 8.984], [5.859, 4.045, 5.008]], "N": [[4.489, 9.959, 10.248], [3.452, 3.0, 4.603], [7.221, 9.35, 9.639], [0.769, 3.076, 4.713], [2.35, 10.619, 3.066], [2.977, 7.865, 11.477], [5.713, 7.774, 11.575], [4.135, 6.177, 1.57], [6.68, 5.292, 0.786], [4.328, 0.819, 3.225], [3.917, 5.658, 4.306], [6.484, 10.409, 3.319], [2.308, 7.713, 3.128], [5.115, 3.567, 2.488], [1.811, 1.651, 2.635], [3.026, 0.025, 0.717], [7.199, 7.996, 1.916], [1.646, 5.239, 11.46], [0.423, 3.039, 0.669], [6.522, 10.326, 0.37], [4.505, 8.968, 1.85], [4.287, 9.212, 4.63], [1.685, 10.235, 10.627], [2.04, 4.609, 2.555], [6.98, 1.489, 3.09], [5.631, 1.176, 0.72]], "Si": [[7.652, 3.911, 0.256], [7.418, 10.744, 8.529], [5.997, 9.35, 10.872], [7.025, 6.973, 0.529], [1.043, 5.92, 6.398], [5.888, 9.862, 4.932], [3.382, 9.162, 3.136], [4.684, 4.101, 4.123], [6.976, 3.119, 9.784], [1.111, 4.368, 9.959], [5.363, 11.295, 7.196], [7.636, 4.761, 7.992], [11.195, 2.456, 3.921], [10.995, 3.064, 7.62], [10.422, 8.982, 11.159], [0.556, 8.192, 3.253], [0.962, 3.616, 6.355], [9.233, 3.688, 4.105], [10.429, 1.011, 10.455], [11.087, 0.202, 4.641], [8.034, 1.353, 6.769], [4.278, 7.67, 0.695], [7.632, 11.722, 3.441], [4.19, 0.947, 11.613], [3.528, 6.215, 5.952], [8.919, 11.509, 5.443], [8.251, 2.46, 2.293], [11.663, 7.874, 1.006], [3.043, 11.792, 6.478], [11.641, 5.69, 8.425], [1.007, 4.6, 1.111], [7.331, 7.935, 5.297], [11.352, 3.09, 11.04], [5.263, 5.327, 7.564], [4.061, 1.382, 4.893], [0.027, 7.535, 9.817], [5.471, 1.791, 2.347], [10.857, 5.762, 1.394], [9.737, 4.716, 11.516], [0.218, 1.822, 1.858], [5.742, 1.651, 6.574], [1.562, 9.988, 6.218], [2.991, 9.134, 10.31], [9.277, 6.454, 8.305], [1.489, 6.983, 11.47], [9.004, 0.296, 1.606], [9.378, 9.905, 7.272], [9.784, 5.844, 3.436], [2.057, 3.11, 3.585], [11.257, 6.944, 4.926], [8.317, 7.725, 3.228], [8.937, 3.429, 6.494], [8.803, 8.563, 9.496], [7.98, 0.881, 9.898], [4.926, 3.151, 8.288], [3.504, 8.554, 6.061], [11.16, 0.009, 0.642], [9.439, 7.765, 6.346], [11.59, 10.582, 7.683], [1.565, 11.576, 11.692], [2.88, 0.29, 2.425], [2.512, 3.127, 8.323], [4.368, 11.621, 9.554], [11.693, 0.898, 8.467], [6.194, 9.47, 1.881], [5.076, 4.751, 1.19], [7.022, 0.141, 0.216], [0.228, 9.789, 9.77], [3.005, 6.088, 2.902], [2.276, 0.83, 8.527], [0.863, 10.367, 4.009]]}}, "structure_relaxed_by_dft": {"cubic_cell_side_angstrom": 11.867, "positions_angstrom": {"H": [[4.503, 4.077, 11.863], [4.944, 6.189, 8.765], [9.579, 5.683, 10.384], [4.427, 8.913, 7.221], [11.829, 0.494, 5.94], [6.493, 6.672, 5.552], [8.229, 7.033, 11.515], [3.609, 2.294, 11.309], [9.35, 8.793, 3.226], [1.371, 0.936, 10.879], [2.731, 8.527, 8.962], [5.869, 4.058, 5.011]], "N": [[4.494, 9.954, 10.249], [3.451, 3.007, 4.593], [7.217, 9.352, 9.658], [0.759, 3.069, 4.735], [2.346, 10.625, 3.052], [2.968, 7.876, 11.496], [5.708, 7.772, 11.589], [4.128, 6.174, 1.579], [6.666, 5.289, 0.775], [4.323, 0.832, 3.219], [3.906, 5.665, 4.304], [6.483, 10.399, 3.324], [2.283, 7.717, 3.112], [5.118, 3.574, 2.487], [1.803, 1.653, 2.644], [3.036, 0.048, 0.709], [7.209, 7.982, 1.911], [1.586, 5.26, 11.477], [0.435, 3.003, 0.651], [6.515, 10.322, 0.386], [4.512, 8.953, 1.874], [4.268, 9.216, 4.643], [1.717, 10.256, 10.591], [2.018, 4.609, 2.555], [6.984, 1.464, 3.082], [5.644, 1.181, 0.727]], "Si": [[7.652, 3.915, 0.235], [7.374, 10.752, 8.547], [5.991, 9.345, 10.889], [7.03, 6.964, 0.516], [1.044, 5.91, 6.394], [5.891, 9.833, 4.932], [3.371, 9.163, 3.142], [4.686, 4.111, 4.124], [6.971, 3.102, 9.77], [1.083, 4.383, 9.948], [5.411, 11.264, 7.122], [7.635, 4.794, 8.018], [11.19, 2.433, 3.944], [11.025, 3.0, 7.739], [10.467, 8.971, 11.138], [0.529, 8.201, 3.247], [0.94, 3.604, 6.39], [9.23, 3.653, 4.161], [10.433, 0.973, 10.483], [11.111, 0.195, 4.66], [7.985, 1.613, 6.164], [4.271, 7.67, 0.708], [7.649, 11.694, 3.406], [4.21, 0.968, 11.613], [3.522, 6.221, 5.951], [8.931, 11.508, 5.405], [8.247, 2.46, 2.286], [11.618, 7.825, 1.025], [3.069, 11.789, 6.488], [11.653, 5.762, 8.417], [0.969, 4.577, 1.12], [7.303, 7.905, 5.305], [11.345, 3.07, 11.018], [5.27, 5.337, 7.57], [4.038, 1.385, 4.879], [0.111, 7.598, 9.761], [5.475, 1.801, 2.349], [10.817, 5.713, 1.431], [9.744, 4.705, 11.506], [0.209, 1.812, 1.865], [5.712, 1.636, 6.571], [1.575, 9.984, 6.211], [3.0, 9.115, 10.295], [9.294, 6.482, 8.283], [1.463, 7.009, 11.499], [9.025, 0.301, 1.605], [9.39, 9.916, 7.286], [9.765, 5.819, 3.475], [2.041, 3.121, 3.594], [11.255, 6.947, 4.932], [8.304, 7.703, 3.241], [9.049, 3.548, 6.575], [8.799, 8.59, 9.496], [7.956, 0.841, 9.977], [4.924, 3.155, 8.294], [3.501, 8.565, 6.084], [11.18, 11.832, 0.668], [9.422, 7.788, 6.319], [11.604, 10.558, 7.638], [1.58, 11.564, 11.692], [2.876, 0.298, 2.422], [2.513, 3.126, 8.342], [4.378, 11.62, 9.572], [11.719, 0.82, 8.499], [6.195, 9.454, 1.887], [5.058, 4.749, 1.184], [7.027, 0.134, 0.253], [0.248, 9.821, 9.74], [2.984, 6.088, 2.899], [2.293, 0.823, 8.531], [0.864, 10.369, 4.007]]}}, "run_times": ["melt and quenches on learned NEPs in LAMMPS, and an anneal on PET-MAD-S 1.6, 6 runs (108 to 109 atoms): 5,968 to 6,188 s each on 4 vCPUs (AMD EPYC).", "r²SCAN+rVV10 relaxation in VASP, 6 runs (108 to 109 atoms): 316 to 1,201 s each on 16 vCPUs (AMD EPYC, Intel Xeon).", "r²SCAN response to a field in VASP, with no result, 3 runs: 60 to 137 s each on 16 vCPUs (AMD EPYC, Intel Xeon).", "r²SCAN+rVV10 elastic constants in VASP, 6 runs (108 to 109 atoms): 808 to 2,076 s each on 16 vCPUs (AMD EPYC, Intel Xeon).", "HSE06 levels in VASP, 4 runs (108 to 109 atoms): 119 to 816 s each on 16 vCPUs (AMD EPYC, Intel Xeon).", "r²SCAN optical spectrum in VASP, 4 runs (108 to 109 atoms): 570 to 617 s each on 16 vCPUs (AMD EPYC, Intel Xeon).", "r²SCAN response to a field in VASP (109 atoms): 3,581 s on 16 vCPUs (AMD EPYC).", "r²SCAN+rVV10 force constants in VASP (109 atoms): 905 s on 16 vCPUs (AMD EPYC)."]}